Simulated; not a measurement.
{"series": "Interstitial H inside the electrode, for amorphous SiO₂ between electrodes, by the electrode", "what_changes": "the electrode", "about": "These values are gathered from the members' own records, and the series may have further members that aren't given here. A pair of members is compared in the methods that have both. The methods disagree on it if two put it in opposite orders, each by more than any stated margin, and it's otherwise too close to tell if one is within that margin. Signs are counted likewise. A percentage is null where the mean size is within the margin. Agreement between methods doesn't show that they're right.", "quantities": [{"quantity": "the formation energy at the electrode's Fermi level, with atoms from their elements, in eV"}, {"quantity": "the shift of the electron barrier at the nearer interface, scaled in proportion to 10¹⁴ defects per cm², in eV", "methods_and_checks": ["Plane-wave PAW DFT, with waves that fade out about a cutoff of 510 eV and end at 561, a shifted 2×2×1 k-mesh and 0.2 eV of Gaussian smearing, extrapolated to none. The meta-GGA r²SCAN relaxed all the atoms, and so did the screened hybrid HSE06 for a defect that was put over 3.5 Å into the oxide. The other values, with the meta-GGA LAK's and the GGA PBEsol's, are single points on r²SCAN's structures. Each functional's last run had a search for lower electronic states, and a free spin unless a note says otherwise. A hybrid gives the oxide the widest gap of these, and is the least suited to the metal. Against 10 measured barriers for electrons, in stacks with stoichiometric interfaces, HSE06 was 1.34 eV off on average (42% of their size), mostly too low. That failed our check, as it did no better between like cases than predicting no change. Against 8 measured barriers for electrons, in stacks with oxidised interfaces, HSE06 was 0.80 eV off on average (25% of their size), mostly too low. That failed our check, as it did no better between like cases than predicting no change. A defect's shift of the barrier had the measured sign in 9 of 9 cases in HSE06, as a median over sites, though 7 of those medians were under 0.1 eV. No formation energy or size of a shift was checked. The members also differ in their sites' own bonding. Each stack has its own density, of 6 to 11 × 10¹³ defects per cm², and no energy is corrected to a lone defect."], "members": [{"member": "Mo(110) with 1.8 more O per nm², 3.8 Å inside the electrode from interface 1", "note": "In r²SCAN the bonding also changed over 5 Å from the defect (Mo7–O154 and Mo11–O122), which is particular to this model, and the bands' shifts include that dipole. ", "HSE06": -0.03, "LAK": -0.03, "r²SCAN": -0.03, "PBEsol": -0.03}, {"member": "Ru(0001) with 1.1 more O per nm², 3.2 Å inside the electrode from interface 2", "note": "With a free spin HSE06 makes a false magnet of this electrode (0.32 μB on its average atom), so its values here have no spin.", "HSE06": 0.0, "LAK": 0.0, "r²SCAN": -0.01, "PBEsol": -0.01}, {"member": "TaN(001) with 4.0 more O per nm², 3.2 Å inside the electrode from interface 1", "HSE06": -0.11, "LAK": -0.1, "r²SCAN": -0.09, "PBEsol": -0.08}, {"member": "TiN(001) with 1.7 more O per nm², 3.2 Å inside the electrode from interface 1", "HSE06": -0.01, "LAK": 0.0, "r²SCAN": 0.0, "PBEsol": 0.0}], "agreement": {"margin": 0.02, "all methods": {"on_each_member's_sign": {"agree": 2, "disagree": 0, "too_close_to_tell": 2}, "on_each_pair's_order": {"agree": 3, "disagree": 0, "too_close_to_tell": 3}}, "LAK against HSE06": {"on_each_member's_sign": {"agree": 2, "disagree": 0, "too_close_to_tell": 2}, "on_each_pair's_order": {"agree": 4, "disagree": 0, "too_close_to_tell": 2}, "mean_difference": 0.005, "mean_absolute_difference_as_percent_of_the_mean_size": 13.3, "mean_absolute_difference_in_changes_between_members_as_percent_of_their_mean_size": 11.4}, "r²SCAN against HSE06": {"on_each_member's_sign": {"agree": 2, "disagree": 0, "too_close_to_tell": 2}, "on_each_pair's_order": {"agree": 3, "disagree": 0, "too_close_to_tell": 3}, "mean_difference": 0.005, "mean_absolute_difference_as_percent_of_the_mean_size": 26.7, "mean_absolute_difference_in_changes_between_members_as_percent_of_their_mean_size": 28.6}, "PBEsol against HSE06": {"on_each_member's_sign": {"agree": 2, "disagree": 0, "too_close_to_tell": 2}, "on_each_pair's_order": {"agree": 3, "disagree": 0, "too_close_to_tell": 3}, "mean_difference": 0.0075, "mean_absolute_difference_as_percent_of_the_mean_size": 33.3, "mean_absolute_difference_in_changes_between_members_as_percent_of_their_mean_size": 37.1}}}]}